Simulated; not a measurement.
{"formula": "Ni3Rh3S8", "space_group": "R-3m", "property": "dilute substitutional solute", "of": {"solute": "Si"}, "method": {"name": "r²SCAN supercell, relaxed in a fixed cell and corrected for its strain", "program": "dft", "known_error": "In pure non-magnetic metals, plain r²SCAN missed 22 measured heats of solution by 0.13 eV on average and up to 0.5, 32 changes of volume by 0.6 Å³ and up to 3.8, with transition metals' the worst, and 18 bindings with a vacancy by 0.07 eV and up to 0.2, and all three heats at saturation were 0.3 to 0.7 eV too high; no compound was checked; no magnet was checked in this functional."}, "notes": ["One atom of Si took the place of one of Rh or Ni or S in an antiferromagnetic supercell of 84 atoms that repeats every 11.7 Å, and the atoms were relaxed in the fixed cell. Each of five unlike sites was calculated.", "An element's sites are numbered in the order in which the structure lists them.", "The remaining notes are on the crystal's structure and ground state.", "Without a U, r²SCAN can turn an insulating sulfide or selenide with moments into a metal, as r²SCAN did GaV₄S₈ in our tests, though most such metals had no gap in HSE06 either."], "caution": "The crystal's structure or ground state is in some doubt; see the notes after the results.", "structure": {"cell": {"a": 6.834, "c": 16.586}, "sites": [["Ni", "3a", 0, 0, 0], ["Ni", "6c", 0, 0, 0.3758], ["Rh", "9d", 0.5, 0, 0.5], ["S", "6c", 0, 0, 0.2438], ["S", "18h", 0.1579, 0.8421, 0.0837]], "relaxed_in": "r²SCAN", "starting_structure": "a calculated one from the Alexandria database"}, "values": {"replaces": "Rh", "heat_of_solution_from_its_element_eV": -1.34, "chemical_potential_of_the_replaced_atom_for_that_heat_from_its_element_eV": -0.93, "replaces_at_saturation": "Ni", "site_at_saturation": ["Ni", "3a", 0, 0, 0], "heat_of_solution_at_saturation_eV": 0.1, "change_of_volume_Å3_per_solute_atom": 0.6}, "ground_state": {"method": "r²SCAN", "program": "dft", "energy_above_hull_meV_per_atom": 0, "magnetic_order": "antiferromagnetic"}, "notes_on_the_results": {"notes": ["Its heat of solution on Rh is −1.34 eV, counted from Si (space group Fd-3m), so dissolving it gives off heat. That is for the growth of the host that favours the solute most, with a chemical potential, counted from the element at 0 K, of −0.93 eV for Rh, in equilibrium with solid Ni₂RhS₄ from the Materials Project and solid Rh₂S₃ from the Materials Project. The heat would be −1.32 eV on Ni1, −0.54 eV on Ni2, 0.36 eV on S1 and 0.43 eV on S2, in the growth that favours each. So those differences needn't be site preferences. The Si prefers the site of Rh to that of Ni1 by 0.01 eV where the host is grown poorest in Rh or Ni, and the site of Ni1 to that of Rh by under 0.01 eV where it is poorest in S. At saturation the heat on Ni1 is 0.10 eV, with chemical potentials, counted from the elements at 0 K, of −1.28 eV for Si and −0.44 eV for Ni, in equilibrium with solid NiRh₂S₄ from the Materials Project and solid Ni₂SiS₄ (structure by analogy). That heat depends on how stable solid Ni₂SiS₄ really is, for which only a predicted structure was used. The higher the heat at saturation, the less dissolves.", "With the Si on Rh, relaxing moves the nearest atoms: 6 S by 0.05 Å inwards. The Si stays on the site, and as nearest neighbours has 6 S at 2.31 Å. By the cell's stress and the host's bulk modulus, each atom of Si would swell the crystal by 0.6 Å³, or 4% of a mean atom's volume. The Si has next to no moment.", "On Ni1 the Si would change the volume by +3.1 Å³, and has 6 S at 2.32 Å. On Ni2 it would change the volume by +9.9 Å³, and has 4 S at 2.17 Å. On S1 it would change the volume by −4.1 Å³, and has 1 Ni at 2.15 Å and 3 Rh at 2.40 Å. On S2 it would change the volume by −5.3 Å³, and has 2 Ni at 2.18 to 2.45 Å and 2 Rh at 2.37 Å.", "No site between the atoms was calculated. Each cell was relaxed again after the Si had been pushed 0.3 Å off its place, so that no symmetry could hold it. That gained no more than 0.02 eV. A lower form may still have been missed. Zero-point motion and the entropy of vibrations are left out.", "The remaining notes are on the crystal's structure and ground state.", "DFT often gives a metal weak moments that the real one lacks, so this one's may not be real."]}, "run_times": {"this_property": ["Choice of a supercell: 2 s on 16 vCPUs (AMD EPYC).", "r²SCAN single point, 8 runs (spin-polarised): from 1.7 min (28 atoms, 375 k-points) to 49 min (84 atoms, 5×5×5 k-mesh) on 16 vCPUs (Intel Xeon), summing to 2.0 h.", "r²SCAN relaxation in a fixed cell, 15 runs (84 atoms, 18 k-points, spin-polarised): from 1.7 min to 11 min (both of those: 4 steps) on 16 vCPUs (Intel Xeon), summing to 87 min.", "Together these used 55 vCPU-hours.", "Its runs, timed or not, include those on the perfect crystal, but not any shared ones behind its elements' energies and its competing phases."]}}